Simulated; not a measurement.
{"formula": "AgSbSiO5", "space_group": "Pnna", "property": "effective masses", "method": {"name": "r²SCAN without spin–orbit coupling or phonons, as the bare bands' conductivity masses, averaged over each edge's carriers at 300 K", "program": "The DFT code and BoltzTraP2 26.3.1", "known_error": "We have no test on bands as narrow as its holes', whose masses depend strongly on the functional, and whose real carriers often hop as small polarons, while in our tests the electrons' masses of 12 semiconductors were 8% off HSE06's."}, "notes": ["A carrier's mass is the harmonic mean over directions.", "The distance to the next band is the least at one k-point, among the states within 0.1 eV of the edge.", "Spin–orbit coupling on its heavy atoms can change the masses markedly.", "Values are capped at 50 mₑ. A heavier mass is only rough, and the interpolation's noise can make it far too light.", "Coordinates of k are in the reciprocal axes of the conventional cell.", "The remaining notes are on the crystal's structure and ground state.", "r²SCAN puts Cu's and Ag's filled d levels too high, so such a compound's gap is typically 0.8 to 1.5 eV too narrow, and can close."], "caution": "Some of these results are doubtful; see the notes after them.", "structure": {"cell": {"a": 12.755, "b": 10.761, "c": 6.276}, "sites": [["Ag", "8e", 0.1345, 0.093, 0.4646], ["Sb", "4a", 0, 0, 0], ["Sb", "4d", 0.8674, 0.25, 0.25], ["Si", "4c", 0.25, 0, 0.9228], ["Si", "4d", 0.4383, 0.25, 0.25], ["O", "8e", 0.0171, 0.1327, 0.7867], ["O", "8e", 0.0228, 0.6201, 0.7319], ["O", "8e", 0.1411, 0.7257, 0.0542], ["O", "8e", 0.1495, 0.0099, 0.0807], ["O", "8e", 0.2435, 0.62, 0.7364]], "relaxed_in": "r²SCAN", "starting_structure": "a calculated one from the Open Quantum Materials Database"}, "values": {"electron_mass_mₑ": 0.39, "electron_masses_by_direction_mₑ": {"along c": 0.37, "along a": 0.39, "along b": 0.43}, "electron_density_of_states_mass_mₑ": 0.39, "effective_density_of_conduction_states_at_300_K_per_cm3": 6.1e+18, "conduction_bottom_at": "Γ", "distance_to_the_next_conduction_band_eV": 1.08, "hole_mass_mₑ": 15, "hole_masses_by_direction_mₑ": {"along c": 7.0, "along a": 28, "along b": "over 50"}, "hole_density_of_states_mass_mₑ": 19, "effective_density_of_valence_states_at_300_K_per_cm3": 2.1e+21, "valence_top_at": "Γ", "distance_to_the_next_valence_band_eV": 0.0}, "ground_state": {"method": "r²SCAN", "program": "dft", "energy_above_hull_meV_per_atom": 30, "magnetic_order": "none"}, "notes_on_the_results": {"notes": ["Holes, whose edge lies at Γ: 7.02 mₑ along c, 28.3 along a and 58 along b, with a harmonic mean of 15.4. Their density-of-states mass, with all bands and valleys, is 18.9 mₑ. At the edge's own wavevector, the next band lies 0.02 eV lower. Among the states within 0.1 eV of the edge, that vertical distance falls to zero.", "With spin–orbit coupling the valence top is at the zone-boundary point k = (0, 0.5, 0.5), so the holes' masses may differ from these."]}, "run_times": {"this_property": ["r²SCAN single point with band energies, 6 runs (64 atoms, 12 k-points): from 33 s (bands at 18 k-points) to 3.7 min (bands at 320 k-points) on 16 vCPUs (AMD EPYC), summing to 12 min.", "BoltzTraP2, band interpolation and Boltzmann transport (64 atoms, 11 bands, 318 irreducible k-points): 6 s on 4 vCPUs (Intel Xeon).", "Together these used 3.1 vCPU-hours."]}}